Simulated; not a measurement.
{"formula": "K2ZrH6", "space_group": "Ama2", "property": "band gap under pressure", "method": {"name": "r²SCAN, from cells of slightly less and more volume with the shape and atoms relaxed, at 0 K", "program": "dft", "known_error": "In our tests of r²SCAN on nine mostly stiff crystals without moments, the gap's dE/d ln V was on average 1.0 eV from the measured one and its dE/dP 7 meV per GPa, though a soft crystal's error per GPa can be many times that."}, "notes": ["The remaining notes are on the crystal's structure and ground state.", "The gap in r²SCAN is typically 20 to 30% too narrow, by our tests."], "caution": "Some of these results are doubtful; see the notes after them.", "structure": {"cell": {"a": 6.399, "b": 11.488, "c": 6.448}, "sites": [["K", "8c", 0.0034, 0.163, 0], ["Zr", "4b", 0.25, 0.4611, 0.0308], ["H", "4a", 0, 0, 0.3154], ["H", "4b", 0.25, 0.3155, 0.1827], ["H", "4b", 0.25, 0.3284, 0.8329], ["H", "4b", 0.25, 0.4866, 0.3325], ["H", "8c", 0.0518, 0.0941, 0.5938]], "relaxed_in": "r²SCAN", "starting_structure": "a guess, made by putting other elements into another crystal's structure, and relaxing or resizing it with learned potentials"}, "values": {"gap_slope_with_pressure_meV_per_GPa": -15.1, "gap_slope_with_log_volume_eV": 0.52, "least_direct_gap_slope_with_log_volume_eV": 0.68, "hydrostatic_bulk_modulus_GPa": 34.3}, "ground_state": {"method": "r²SCAN", "program": "dft", "energy_above_hull_meV_per_atom": 9, "band_gap_eV": 3.62, "magnetic_order": "none"}, "notes_on_the_results": {"notes": ["With 2% less and more volume (steps of 0.02 in ln V), and the shape and atoms relaxed, the pressure changes by +0.71 and −0.66 GPa, which is a bulk modulus of 34.3 GPa. Each 1% of volume changes a by 0.20%, b by 0.41% and c by 0.39%.", "The r²SCAN gap changes by −11 meV when squeezed and by +10 meV when stretched, so dE/d ln V is 0.52 eV and dE/dP is −15.1 meV per GPa.", "The least direct gap changes by −14 meV when squeezed and by +14 meV when stretched, so its dE/d ln V is 0.68 eV and its dE/dP is −19.8 meV per GPa.", "A slope of under 1 eV in the volume is within the method's error, so even its sign is unsure.", "The remaining notes are on the crystal's structure and ground state.", "The crystal's relaxation began in space group Cc with 18 atoms in the primitive cell, and ended within 0.03 Å of the higher symmetry of space group Ama2.", "The crystal lies 9 meV per atom above another structure of this formula, one from our own calculations in space group P-62m."]}, "run_times": {"this_property": ["r²SCAN relaxation in a fixed cell, 6 runs (18 atoms, 180 k-points): from 9 s (1 step) to 26 s (4 steps) on 16 vCPUs (Intel Xeon), summing to 88 s.", "r²SCAN single point with band energies, 3 runs (18 atoms, 36 k-points, bands at 36 k-points): 21 to 22 s each on 4 vCPUs (Intel Xeon), summing to 64 s.", "Together these used 28 vCPU-minutes."]}}